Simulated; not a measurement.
{"formula": "AgAu2Zn8", "space_group": "Immm", "property": "orbital make-up of the electronic states", "method": {"name": "r²SCAN, with Löwdin's projections of the states", "program": "our DFT code", "known_error": "In our tests on 61 crystals, our DFT code and VASP agreed within 0.05 eV on a centre and 1 point on a share nine times in ten, but another choice of orbitals often changes a share by 10 to 60% of itself, and typically moves a centre by 0.1 eV, or by 0.3 for an early metal's d and 0.7 for a metal's p."}, "notes": ["Our DFT code projects the states on free atoms' orbitals, made orthogonal by Löwdin's method, and our own script averages over energy, so counts and shares are approximate.", "A shell's centre is the mean energy of the middle 80% of its filled states, over all its element's atoms, and its marks are the means around their 10% and 90% points. Its count includes its share of the bonds, so a formally empty shell has one too.", "In our tests against measurement (in arXiv:1505.05245 and arXiv:2007.11150), r²SCAN put the d states of Zn and Cd 1.6 to 3.2 eV too high.", "Energies are from the Fermi level, and states are counted down to −12 eV, or −17 for Zn 3d. A shell may have gaps between its marks, so its centre is a mean and needn't be a level. Weight in a distant band can pull a mark far out, and the centre too.", "Densities of states are of both spins, and are converged to about 5%, except beside narrow peaks and in dips. Those at the Fermi level are averaged over about 0.1 eV, so beside a steep edge they take in its tail.", "These states are calculated without spin–orbit coupling, which would split Au 5d."], "caution": "Some of these results are doubtful; see the notes after them.", "structure": {"cell": {"a": 4.159, "b": 7.366, "c": 11.169}, "sites": [["Ag", "2a", 0, 0, 0], ["Au", "4i", 0, 0, 0.3057], ["Zn", "4h", 0, 0.2086, 0.5], ["Zn", "4j", 0.5, 0, 0.1525], ["Zn", "8l", 0, 0.2849, 0.1504]], "relaxed_in": "r²SCAN", "starting_structure": "a calculated one from the Alexandria database"}, "values": {"filled_shells": {"Ag 4d": {"electrons_per_atom": 9.8, "centre_eV": -5.78, "lower_mark_eV": -7.4, "upper_mark_eV": -4.8}, "Au 5d": {"electrons_per_atom": 9.8, "centre_eV": -5.52, "lower_mark_eV": -7.6, "upper_mark_eV": -4.3}, "Zn 3d": {"electrons_per_atom": 10.0, "centre_eV": -7.86, "lower_mark_eV": -8.4, "upper_mark_eV": -7.1}}, "states_at_the_fermi_level_per_eV_per_atom": 0.22, "mean_states_per_eV_per_atom_in_ranges_from_the_fermi_level": {"−1.5 to 0 eV": 0.25, "−0.3 to 0 eV": 0.23, "0 to 0.3 eV": 0.2, "0 to 1.5 eV": 0.24}, "shares_at_the_fermi_level_percent": {"Au 5d": 3, "Zn 3d": 1, "Ag 4d": 1, "the rest": 94}, "states_at_the_fermi_level_per_eV_per_atom_of_its_element": {"Ag 4d": 0.032, "Au 5d": 0.038, "Zn 3d": 0.004}}, "ground_state": {"method": "r²SCAN", "program": "our DFT code", "energy_above_hull_meV_per_atom": 35, "magnetic_order": "none"}, "notes_on_the_results": {"notes": ["Within 1.5 eV of the Fermi level the density of states, per eV and atom and averaged over about 0.1 eV, is highest (0.33) at +1.00 eV. Within 1.5 eV of the Fermi level it is lowest (0.18) at +0.60 eV.", "The rest of the states lies in shells that aren't named, such as most elements' outer s, or in no orbital, as between the atoms. At the Fermi level it is so large that the named shells are a poor description. Most metals' empty p shells aren't projected on, so their neighbours' counts and shares take in part of that weight."]}, "run_times": {"this_property": ["Our DFT code, r²SCAN single point with density of states (11 atoms, 10×10×10 k-mesh, 18×18×18 k-mesh for the density of states): 80 s on 16 vCPUs (AMD EPYC)."]}}